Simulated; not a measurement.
{"formula": "BaLaAuSe2S", "space_group": "Cmcm", "property": "dielectric response", "method": {"name": "r²SCAN perturbation theory for the field, and r²SCAN+rVV10 finite displacements for the vibrations, at 0 K", "program": "dft", "known_error": "In our tests against measurements, in r²SCAN, electronic permittivities over 5, in transition metals' compounds, were typically 16% too high (12 crystals)."}, "notes": ["The indices and the reflectance, at normal incidence, hold well below the gap and above the vibrations, and the polarisability is by Clausius and Mossotti's relation. A single permittivity is a mean over directions, and the single index and the reflectance follow from the mean electronic permittivity. The principal indices are listed lowest first, and the birefringence is their spread.", "Tensors have x along a and y in the plane of a and b, and a Born tensor is that of the atom at its site's listed position, with a row for each direction of the field.", "The listed frequencies are harmonic, at Γ and transverse, with each degenerate set given once. Stability away from Γ wasn't calculated.", "The values leave out spin–orbit coupling.", "The remaining notes are on the crystal's structure and ground state.", "The gap in r²SCAN+rVV10 is typically 20 to 30% too narrow, by our tests."], "caution": "Some of these results are doubtful; see the notes after them.", "values": {"static_permittivity": null, "electronic_permittivity": 7.05, "ionic_permittivity": null, "refractive_index": 2.66, "principal_refractive_indices": [2.562, 2.678, 2.725], "birefringence": 0.163, "reflectance_below_the_gap": 0.205, "electronic_polarisability_Å3_per_formula_unit": 25.9, "static_permittivity_tensor": null, "electronic_permittivity_tensor": [[7.43, 0, 0], [0, 6.56, 0], [0, 0, 7.17]], "born_charges_e": [{"site": "Ba", "mean": 2.97, "tensor": [[2.69, 0, 0], [0, 3.52, 0], [0, 0, 2.72]]}, {"site": "La", "mean": 3.81, "tensor": [[4.31, 0, 0], [0, 2.52, 0.63], [0, 0.56, 4.59]]}, {"site": "Au", "mean": 0.71, "tensor": [[0.91, 0, 0], [0, 0.71, 0], [0, 0, 0.5]]}, {"site": "Se", "mean": -2.41, "tensor": [[-2.59, 0, 0], [0, -2.29, 0.19], [0, 0.33, -2.34]]}, {"site": "S", "mean": -2.68, "tensor": [[-2.74, 0, 0], [0, -2.16, 0], [0, 0, -3.12]]}], "infrared_active_frequencies_cm-1": [9, 53, 55, 70, 83, 87, 101, 121, 130, 130, 163, 164, 173, 195, 221, 223], "permittivity_that_each_adds": null, "other_optical_frequencies_cm-1": [16, 44, 54, 57, 65, 69, 82, 117, 122, 125, 131, 143, 161, 167, 193, 223, 262], "highest_polar_longitudinal_frequency_cm-1": 261}, "structure": {"cell": {"a": 4.298, "b": 13.997, "c": 10.786}, "sites": [["Ba", "4c", 0, 0.2602, 0.25], ["La", "4a", 0, 0, 0], ["Au", "4c", 0, 0.53, 0.25], ["Se", "8f", 0, 0.3543, 0.5596], ["S", "4c", 0, 0.9251, 0.25]], "relaxed_in": "r²SCAN+rVV10", "starting_structure": "a calculated one from the Open Quantum Materials Database"}, "ground_state": {"method": "r²SCAN+rVV10", "program": "dft", "energy_above_hull_meV_per_atom": 16, "magnetic_order": "none"}, "notes_on_the_results": {"notes": ["The static permittivity is too unsure to count as a result. A polar vibration, at 9 cm⁻¹, is too near zero to tell whether the crystal would distort, since for such a vibration a real frequency under 20 cm⁻¹ can't be told from an imaginary one. As calculated, the static permittivity would be 46.6 along a, 13.1 along b and 16.3 along c, with a mean of 25.3. The polar vibrations' mean frequency, weighted by what each adds and taken over inverse squares, is only roughly 12 cm⁻¹.", "The lowest optical vibration's kinetic energy is 69% Au and 17% Se, and the highest one's 98% S.", "The structure's symmetry forbids piezoelectricity."]}, "run_times": {"this_property": ["r²SCAN+rVV10 finite-difference Γ-point phonons with their ground state (12 atoms, 81 k-points): 2.0 min on 16 vCPUs (AMD EPYC).", "r²SCAN DFPT permittivity and Born charges with their ground state (12 atoms, 81 k-points, further k-points of its own for the field's response): 72 s on 16 vCPUs (AMD EPYC).", "Together these used 52 vCPU-minutes."]}}